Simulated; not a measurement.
{"formula": "FrSc(SeO4)2", "space_group": "P-3", "property": "point defect", "of": {"defect": "O vacancy", "site": ["O", "2d", "1/3", "2/3", 0.1271]}, "method": {"name": "DD-RSH-CAM supercell at one k-point, with the atoms held where r²SCAN left them after a search in PBEsol, and corrected for its size", "program": "VASP 6.6.1, with our DFT code for the band gap and the permittivities, and pydefect 0.10.1 for the correction", "known_error": "Seven anion vacancies' levels were 0.2 eV from measured ones on average."}, "notes": ["Only the nearest neighbours are listed, so longer bonds may be left out.", "The remaining notes are on the crystal's structure and ground state.", "Nearly all the compounds of Fr from which the hull is built are copies of like elements' compounds, so a missing competing phase is likelier than usual.", "The gap in r²SCAN is typically 20 to 30% too narrow, by our tests."], "caution": "Some of these results are doubtful; see the notes after them.", "structure": {"cell": {"a": 5.263, "c": 9.144}, "sites": [["Fr", "1a", 0, 0, 0], ["Sc", "1b", 0, 0, 0.5], ["Se", "2d", "1/3", "2/3", 0.304], ["O", "2d", "1/3", "2/3", 0.1271], ["O", "6g", 0.0678, 0.3486, 0.3646]], "relaxed_in": "r²SCAN", "starting_structure": "a guess, made by putting other elements into another crystal's structure, with its cell estimated from like compounds, by learned potentials and a fit to DFT's volumes"}, "values": {"host_band_gap_eV": 9.14, "stable_charges": [2, 1, 0], "further_charges_may_be_stable": true, "transition_levels": [{"charges": "+2/+1", "above_valence_band_eV": 2.24, "below_conduction_band_eV": 6.91}, {"charges": "+1/0", "above_valence_band_eV": 3.17, "below_conduction_band_eV": 5.97}]}, "ground_state": {"method": "r²SCAN", "program": "our DFT code", "energy_above_hull_meV_per_atom": 0, "magnetic_order": "none"}, "notes_on_the_results": {"notes": ["Charges from +2 to 0 were calculated, in a supercell of 48 atoms whose images lie 10.5 Å apart. There, at one mean-value k-point, away from Γ, VASP relaxed seven defect structures with PBEsol, and then, with r²SCAN, the best at each charge that the defect held. A relaxation stops, often at its first step in the second functional, once it is predicted to gain under 4 meV more in the first or 8 meV in the second, and that gain is counted. One that runs out of steps may have up to 50 meV left. The size correction (after Kumagai and Oba) uses a static permittivity of 7.2 to 7.3 by axis. Of two sites it is on the one that is lowest at a charge of +2, by 0.19 eV in PBEsol. Its other charges were started only there, and on another site its levels may differ.", "VASP then ran DD-RSH-CAM on three of the defect's structures and on the perfect cell, with the atoms held. Those are the states that were stable in r²SCAN or might become so, and the hybrid hasn't tested any other charge. The valence-band top is the perfect cell's highest level, moved by r²SCAN's step from its k-point to the true top, and the gap of 9.1 eV is DD-RSH-CAM's by our DFT code. These values leave out spin–orbit coupling, which narrows the ground state's gap by 0.04 eV. DD-RSH-CAM's share of exact exchange falls from 100% at short range to 37% at long range, which is the inverse of the crystal's electronic permittivity, and is half way between at 0.4 Å.", "As the Fermi level rises through the gap, the defect's charge goes from +2 to +1, then 0. (+2/+1) lies 2.24 eV above the valence-band top and 6.91 eV below the conduction-band bottom. (+1/0) lies 3.17 eV above the valence-band top and 5.97 eV below the conduction-band bottom. No negative state was found to be stable in the gap.", "Counting from the valence-band top, the study from r²SCAN's energies, in HSE06's gap of 6.2 eV, has (+2/+1) at 1.02 eV; (+1/0) at 1.49 eV. That puts (+2/+1) 5.20 eV and (+1/0) 4.72 eV below HSE06's conduction-band bottom.", "At a charge of +2, one Se atom nearby moves 1.2 Å away from the site, and then has 3 O at 1.64 Å. At a charge of +1, with one unpaired electron and 90% of the atoms' spin on one Se and three O, one Se atom nearby moves 1.2 Å away from the site, and then has 3 O at 1.67 Å. At a charge of 0, its nearest Se (at first 1.62 Å away) moves about 0.15 Å inwards.", "At a charge of 0, DD-RSH-CAM leaves a force of 2.4 eV/Å, net of any in the perfect cell, on an atom, so that state might gain up to some tenths of an eV by relaxing.", "No run was made at a negative charge, since the search stops where PBEsol shows no level of the defect's own for more electrons, so such a state isn't ruled out.", "In the study in r²SCAN, the last hole at a charge of +2 is bound hardly more deeply, if at all, than one that traps itself in the perfect crystal, which gains 1.12 eV with its self-interaction avoided. So it may belong or pass to the host, and that charge may not be stable. In our tests on nine oxides of Zn, Cd or main-group metals, DD-RSH-CAM's gap was always wider than the measured one, by 0.7 eV on average. So this gap may be too wide, and levels may lie nearer one edge or both than is given."]}, "run_times": {"this_property": ["Our DFT code, r²SCAN DFPT permittivity and Born charges with their ground state (12 atoms, 48 k-points, 4×4×4 k-mesh for the field's response in a reduced basis, 128-point k-mesh for the sum of the electric susceptibility): 2.0 min on 16 vCPUs (Intel Xeon).", "Our DFT code, RPA@r²SCAN dielectric matrix at one q-point with its ground state (12 atoms, 4 k-points, 915 empty bands, 150 eV screening cutoff): 8 s on 16 vCPUs (AMD EPYC).", "Our DFT code, DD-RSH-CAM single point (12 atoms, 32 k-points): 18 s on 16 vCPUs (AMD EPYC).", "Our DFT code, r²SCAN single point (12 atoms, 48 k-points): 10 s on 4 vCPUs (Intel Xeon).", "Our DFT code, HSE06 single point (12 atoms, 32 k-points): 19 s on 16 vCPUs (AMD EPYC).", "Our DFT code, r²SCAN single point with band energies (12 atoms, 144 k-points, bands at 4 k-points): 18 s on 4 vCPUs (Intel Xeon).", "Our DFT code, r²SCAN DFPT Γ-point phonons, permittivity and Born charges with their ground state (12 atoms, 48 k-points, 4×4×4 k-mesh for the field's response in a reduced basis, 128-point k-mesh for the sum of the electric susceptibility): 4.0 min on 16 vCPUs (Intel Xeon).", "pydefect, finite-size charge corrections, 9 runs: 2 s each on 4 vCPUs, summing to 18 s.", "Its runs, timed or not, include those on the perfect crystal, and the semilocal search for the defect's structures."]}}